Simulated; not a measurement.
{"formula": "Li3SbO3", "space_group": "I-43m", "property": "effective masses", "method": {"name": "r²SCAN without spin–orbit coupling or phonons, as the bare bands' conductivity masses, averaged over each edge's carriers at 300 K", "program": "The DFT code and BoltzTraP2 26.3.1", "known_error": "We have no test on bands as narrow as its holes', whose masses depend strongly on the functional, and whose real carriers often hop as small polarons, while in our tests the electrons' masses of 12 semiconductors were 8% off HSE06's."}, "notes": ["The distance to the next band is the least at one k-point, among the states within 0.1 eV of the edge.", "Spin–orbit coupling on its heavy atoms can change the masses markedly.", "The remaining notes are on the crystal's structure and ground state.", "The gap in r²SCAN is typically 20 to 30% too narrow, by our tests.", "With spin–orbit coupling a gap in r²SCAN is usually too narrow, so it needn't be nearer the real one than the gap without."], "values": {"electron_mass_mₑ": 1.8, "electron_density_of_states_mass_mₑ": 3.4, "effective_density_of_conduction_states_at_300_K_per_cm3": 1.6e+20, "conduction_bottom_at": "H", "distance_to_the_next_conduction_band_eV": 0.0, "hole_mass_mₑ": 5.4, "hole_density_of_states_mass_mₑ": 11, "effective_density_of_valence_states_at_300_K_per_cm3": 9.4e+20, "valence_top_at": "Γ", "distance_to_the_next_valence_band_eV": 0.0}, "structure": {"cell": {"a": 8.576}, "sites": [["Li", "24g", 0.1226, 0.1226, 0.4118], ["Sb", "8c", 0.3594, 0.3594, 0.3594], ["O", "24g", 0.1289, 0.1289, 0.6332]], "relaxed_in": "r²SCAN", "starting_structure": "a calculated one from the Materials Project"}, "ground_state": {"method": "r²SCAN", "program": "dft", "energy_above_hull_meV_per_atom": 34, "magnetic_order": "none"}, "notes_on_the_results": {"notes": ["Three bands meet at the conduction bottom, to within 5 meV.", "Three bands meet at the valence top, to within 5 meV."]}, "run_times": {"this_property": ["r²SCAN single point with band energies, 2 runs (28 atoms, 3×3×3 k-mesh): 13 s (bands at 1 k-point) and 22 s (bands at 16 k-points) on 4 vCPUs (Intel Xeon).", "r²SCAN single point with band energies, 4 runs (28 atoms, 3×3×3 k-mesh): from 14 s (bands at 126 k-points) to 79 s (bands at 320 k-points) on 16 vCPUs, summing to 3.2 min.", "BoltzTraP2, band interpolation and Boltzmann transport (28 atoms, 6 bands, 197 irreducible k-points): 5 s on 4 vCPUs (AMD EPYC).", "Together these used 53 vCPU-minutes."]}}